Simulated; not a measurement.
{"property": "migration barrier of a dopant or an impurity", "host": "Y2O3", "host_structure": "bixbyite", "guest": "Ni", "defect": "interstitial Ni", "charge": 2, "unpaired_electrons": 2, "choice_of_charge": "A rough first look in r²SCAN tried the charges +2, +1 and 0. This one was taken as the lowest of those over part of the gap. It needn't be the stable one at a given Fermi level.", "definition": "The highest point of the lowest path that was found on which the guest can travel without end in at least one direction, counted from the defect's lowest form (a form is a relaxed local minimum), at a fixed charge and spin. As for diffusion in equilibrium, the path needn't pass through that form, though a guest that starts there has to get out of it first. The guest may take a host atom's site while that atom stays beside it (within 3.3 Å for the lowest form, unless the path has a lower one, and about 4.7 Å on the way, or 0.3 Å more in the larger cell). It leaves out the energy to form the defect, and any trapping at others.", "method": "Plane-wave PAW DFT in our DFT code, on the host's r²SCAN lattice, with the supercell fixed and all atoms free. Forms were relaxed from many starts and joined by climbing-image elastic bands, in r²SCAN at 420 eV, in 80 sites with one mean-value k-point. The search then went on from its low forms and hops in 320 sites with the Γ point. In all it took 80 relaxations and 21 bands in r²SCAN. r²SCAN's barrier is from single points on the deciding structures, at 520 eV with one mean-value k-point. HSE06's adds to each of those the change from r²SCAN to HSE06 in the 80-site cell, where both relaxed the forms and the bands. HSE06 had no search of its own. The number of unpaired electrons was held, and a path on which it changes could be lower. A charged cell has a uniform background, and no correction, which would nearly cancel in a barrier. There is no zero-point, thermal, spin–orbit or added dispersion term.", "known_errors": "Against measured barriers of interstitials, r²SCAN missed 13 in covalent semiconductors, mostly silicon, by 0.11 eV on average (at worst 0.75 too low); 5 of H, Li and He in TiO₂, SnO₂ and In₂O₃ by 0.42 eV on average (at worst 1.15 too low); and 10 loosely measured ones, most in nitrides, by 0.43 eV on average (at worst 1.15 too low). HSE06 did about as well. None was of a halogen or in HfO₂, ZrO₂ or Al₂O₃, and a measured barrier can include trapping or be along a harder direction. The search can miss a lower form or path. A second one, with other random starts and twice the effort, moved 3 of 97 barriers by over 0.1 eV. VASP, on the same structures, came within 0.02 eV of 18 r²SCAN barriers of closed-shell defects in hosts with a gap, on average, and 0.11 at worst.", "migration_barrier_eV": {"r2SCAN": 1.17, "HSE06": 1.23}, "r2SCAN_barrier_is_for_travel": "in all three dimensions", "directions": {"about": "These are r²SCAN's as relaxed, and those by extent count from form A. Directions and planes are in the conventional cell, and stand for their equivalents, which together may span more dimensions than one path does. All but the lowest had a lighter search, and so are upper bounds.", "r2SCAN_barriers_by_extent_of_travel_eV": {"in all three dimensions": 1.17}}, "path": {"about": "Structures and energies here are r²SCAN's as relaxed, before the final single points, and energies count from form A. A letter stands for all of a form's copies by symmetry, and a hop may be taken either way. Up to five of the lowest forms are listed, with those on the path. Other atoms than those named may lie well off their sites.", "forms": {"A": {"r2SCAN_energy_eV": 0.0, "is": "Ni between the sites. Nearest to the guest are 6 O at 2.16 Å."}, "B": {"r2SCAN_energy_eV": 0.38, "is": "Ni between the sites. Nearest to the guest are 4 O at 1.94 to 2.06 Å."}, "C": {"r2SCAN_energy_eV": 0.52, "is": "Ni between the sites. Nearest to the guest are 6 O at 2.10 to 2.31 Å."}}, "hops": [{"hop": 1, "between": ["B", "C"], "largest_moves": "Ni by 2.2 Å", "r2SCAN_energies_along_it_eV": [0.38, 0.69, 1.17, 1.0, 0.64, 0.52], "is_the_highest": true, "its_moments_or_occupations_change_on_the_way": true}], "a_sequence_of_hops_that_repeats": [1, 1], "at_the_highest_saddle": "Nearest to the guest are 3 O at 1.83 to 1.87 Å.", "r2SCAN_top_of_the_lowest_path_found_that_passes_through_A_as_relaxed_eV": 1.91}, "r2SCAN_as_relaxed_by_sites_in_the_supercell_eV": {"80": 1.23, "320": 1.17, "80, for the larger cell's form and saddle": 1.23}, "structures": {"about": "The cells are the host's r²SCAN ones. The atoms are those within 4.5 Å of the guest, in Å from it, as r²SCAN relaxed them. The saddle needn't lie beside the lowest form.", "space_group": "Ia-3 (206)", "conventional_cell_ang": [[10.609, 0.0, 0.0], [0.0, 10.609, 0.0], [0.0, 0.0, 10.609]], "supercell_ang": [[-10.609, 10.609, 10.609], [10.609, -10.609, 10.609], [10.609, 10.609, -10.609]], "lowest_form": ["Ni 0.00 0.00 0.00", "O 1.02 -1.45 1.23", "O -1.02 1.45 -1.23", "O -1.45 -1.23 -1.02", "O 1.45 1.23 1.02", "O -1.23 1.02 1.45", "O 1.23 -1.02 -1.45", "Y 2.80 -0.32 0.01", "Y 0.01 -2.80 -0.32", "Y 0.32 0.01 2.80", "Y -2.80 0.32 -0.01", "Y -0.32 -0.01 -2.80", "Y -0.01 2.80 0.32", "O 3.73 1.29 -1.15", "O -1.15 -3.73 1.29", "O 1.29 1.15 -3.73", "O 1.15 3.73 -1.29", "O -1.29 -1.15 3.73", "O -3.73 -1.29 1.15"], "highest_saddle": ["Ni 0.00 0.00 0.00", "O -0.71 -1.59 0.56", "O 1.67 0.67 0.41", "O -0.30 0.66 -1.72", "Y -2.21 -0.81 -1.22", "Y 0.95 -0.92 2.30", "Y 0.78 2.54 -0.79", "O -0.56 0.70 2.92", "O -3.10 0.29 0.49", "O 2.11 -2.21 0.89", "Y 0.73 -3.03 -0.75", "O -0.73 -2.20 -2.31", "O -0.64 3.13 0.86", "O 2.19 -1.75 -2.00", "Y -2.24 1.92 1.88", "Y 3.41 -0.74 -0.41", "Y 0.72 -0.74 -3.42", "O -3.22 0.75 -2.39", "O 2.31 0.38 3.35", "O -0.35 -2.16 3.48", "Y 3.04 2.00 1.93", "O -0.76 3.58 -2.03", "Y -1.61 -3.39 1.95", "O 2.24 3.58 0.52", "Y -1.61 1.99 -3.41"]}, "warnings_in_any_run_including_those_set_aside": {"cutoff_below_recommended": "The cutoff of 420 eV is below the recommended 500 eV.", "changed_orbitals": "An atom's p, d or f electrons moved to other orbitals or atoms between two SCF runs.", "changed_spin": "The magnetic moment of an atom or the cell changed by 0.3 Bohr magnetons between two SCF runs.", "lost_moment": "An atom or the cell lost its initial magnetic moment.", "neb_electronic_states": "The barrier may be based on energies from two different electronic states.", "band_order_not_read": "Two electronic states cross at the path's highest point.", "neb_end_point": "The last end point is at least 0.322 eV higher than another geometry on the same side of the energy maximum, so the barrier from this end point is underestimated."}, "run_times": ["a first look at one charge, with several r²SCAN relaxations side by side, in our DFT code (81 atoms): 309 s on 16 vCPUs (AMD EPYC).", "a stretch of the search, which is many r²SCAN relaxations and elastic bands, in our DFT code, 2 runs (81 atoms): 2,425 to 6,498 s each on 16 vCPUs (AMD EPYC).", "r²SCAN single point, in our DFT code, 4 runs (81 atoms): 12 to 61 s each on 16 vCPUs (AMD EPYC, Intel Xeon).", "a stretch of the search, which is many r²SCAN relaxations and elastic bands, in our DFT code (321 atoms): 3,428 s on 32 vCPUs (AMD EPYC).", "r²SCAN single point, at the higher cutoff and on the finer mesh, in our DFT code, 2 runs (321 atoms): 393 to 473 s each on 16 vCPUs (AMD EPYC).", "relaxations in r²SCAN and then in HSE06, in our DFT code (81 atoms): 182 s on 16 vCPUs (AMD EPYC).", "elastic bands in r²SCAN and then in HSE06, with their ends' relaxations, in our DFT code (81 atoms): 1,475 s on 16 vCPUs (AMD EPYC).", "HSE06 single point, in our DFT code (81 atoms): 172 s on 16 vCPUs (AMD EPYC)."]}